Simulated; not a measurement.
{"formula": "La4PtCu3", "space_group": "Pmm2", "property": "Bader charges", "method": {"name": "r²SCAN, with Bader's analysis of the density", "program": "our DFT code", "known_error": "In our tests on over 100 crystals, our DFT code's and VASP's mean charges of an element differed by 0.01 e in the median, and by about 0.3 e at most, in perchlorates, where our DFT code's match a calculation with all the electrons."}, "notes": ["Sites are numbered by element in the order of the structure's list, and are given only where an element's atoms differ by 0.05 e or more.", "A Bader charge is not an oxidation state: in a salt it's usually smaller, and in an alloy it also counts how the atoms share the space.", "Our own script averages the atoms' charges, and gives any maximum of the density on a bond between two like atoms of a non-metal or metalloid to those atoms.", "Electrons between the atoms, as in an electride, count as an atom's unless the density has a maximum there.", "The values leave out spin–orbit coupling."], "caution": "The crystal's structure or ground state is in some doubt; see the notes after the results.", "structure": {"cell": {"a": 4.012, "b": 4.599, "c": 10.94}, "sites": [["La", "1a", 0, 0, 0], ["La", "1b", 0, 0.5, 0.2771], ["La", "1c", 0.5, 0, 0.5048], ["La", "1d", 0.5, 0.5, 0.7761], ["Pt", "1a", 0, 0, 0.7177], ["Cu", "1b", 0, 0.5, 0.5682], ["Cu", "1c", 0.5, 0, 0.2015], ["Cu", "1d", 0.5, 0.5, 0.0732]], "relaxed_in": "r²SCAN", "starting_structure": "a calculated one from the Alexandria database"}, "values": {"mean_charges_e": {"La": 1.25, "Pt": -1.74, "Cu": -1.08}, "charges_of_unlike_sites_e": {"La1": 1.24, "La2": 1.14, "La3": 1.24, "La4": 1.36, "Cu1": -0.97, "Cu2": -1.14, "Cu3": -1.14}, "mean_basin_volumes_Å3": {"La": 25.2, "Pt": 29.8, "Cu": 23.7}}, "ground_state": {"method": "r²SCAN", "program": "our DFT code", "energy_above_hull_meV_per_atom": 30, "magnetic_order": "ferromagnetic", "kind_of_order_is_decided_in_this_method": false}, "notes_on_the_results": {"notes": ["The remaining notes are on the crystal's structure and ground state.", "The magnetic order is undecided, since a rougher run with opposed spins, which are slight within the atomic spheres, ended near or below parallel spins and wasn't followed up. DFT often gives a metal weak moments that the real one lacks, so this one's may not be real."]}, "run_times": {"this_property": ["Our DFT code, r²SCAN single point with Bader charges (8 atoms, 432 k-points, spin-polarised): 97 s on 16 vCPUs (AMD EPYC)."]}}